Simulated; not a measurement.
{"formula": "Au7Ge", "space_group": "Fm-3m", "property": "Bader charges", "method": {"name": "r²SCAN, with Bader's analysis of the density", "program": "our DFT code", "known_error": "In our tests on over 100 crystals, our DFT code's and VASP's mean charges of an element differed by 0.01 e in the median, and by about 0.3 e at most, in perchlorates, where our DFT code's match a calculation with all the electrons."}, "notes": ["Sites are numbered by element in the order of the structure's list, and are given only where an element's atoms differ by 0.05 e or more.", "A Bader charge is not an oxidation state: in a salt it's usually smaller, and in an alloy it also counts how the atoms share the space.", "Our own script averages the atoms' charges, and gives any maximum of the density on a bond between two like atoms of a non-metal or metalloid to those atoms.", "Electrons between the atoms, as in an electride, count as an atom's unless the density has a maximum there.", "The values leave out spin–orbit coupling."], "values": {"mean_charges_e": {"Au": -0.07, "Ge": 0.47}, "charges_of_unlike_sites_e": {"Au1": 0.0, "Au2": -0.08}, "mean_basin_volumes_Å3": {"Au": 18.0, "Ge": 15.2}}, "structure": {"cell": {"a": 8.267}, "sites": [["Au", "4a", 0, 0, 0], ["Au", "24d", 0, 0.25, 0.25], ["Ge", "4b", 0.5, 0.5, 0.5]], "relaxed_in": "r²SCAN", "starting_structure": "a calculated one from the Alexandria database"}, "ground_state": {"method": "r²SCAN", "program": "our DFT code", "energy_above_hull_meV_per_atom": 82, "magnetic_order": "none"}, "run_times": {"this_property": ["Our DFT code, r²SCAN single point with Bader charges (8 atoms, 9×9×9 k-mesh): 12 s on 4 vCPUs (AMD EPYC)."]}}